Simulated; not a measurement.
{"formula": "Fe3Ni", "space_group": "R-3m", "property": "magnetic moments under pressure", "method": {"name": "r²SCAN, from cells of slightly less and more volume with the shape and atoms relaxed, at 0 K", "program": "dft", "known_error": "In our tests of r²SCAN on three strongly magnetic metals, the net moment's fall with pressure was within 12% of the measured one in two of them, but three times too small in YFe₂, and in 29 crystals whose d ln m/d ln V was 1 or more, another meta-GGA found no magnetic order in half, and typically differed by a factor of two in the rest."}, "notes": ["The remaining notes are on the crystal's structure and ground state.", "r²SCAN puts the magnetic metals Cr, Fe and Co too low in energy beside many of their compounds, so one that has been made can seem unstable, most of all where that element is among its competing phases.", "r²SCAN can give a metal moments that are too large, or that the real one lacks, and can choose the wrong order."], "structure": {"cell": {"a": 8.039, "c": 2.468}, "sites": [["Fe", "9d", 0.5, 0, 0.5], ["Ni", "3b", 0, 0, 0.5]], "relaxed_in": "r²SCAN", "starting_structure": "a calculated one from the Alexandria database"}, "values": {"log_moment_slope_with_log_volume": 0.38, "hydrostatic_bulk_modulus_GPa": 194}, "ground_state": {"method": "r²SCAN", "program": "dft", "energy_above_hull_meV_per_atom": 20, "magnetic_order": "ferromagnetic"}, "notes_on_the_results": {"notes": ["With 2% less and more volume (steps of 0.02 in ln V), and the shape and atoms relaxed, in the same magnetic order, the pressure changes by +4.08 and −3.67 GPa, which is a bulk modulus of 194 GPa. Each 1% of volume changes a by 0.32% and c by 0.35%.", "The integral of the spin density's size, which is 2.54 μB per atom, changes by −0.75% when squeezed and by +0.79% when stretched, so d ln m/d ln V is 0.38. The net moment changes by −0.043 and +0.050 μB per formula unit."]}, "run_times": {"this_property": ["r²SCAN relaxation in a fixed cell, 5 runs (4 atoms, 5,488 k-points, spin-polarised, 1 step): 11 to 19 s each on 16 vCPUs (AMD EPYC), summing to 69 s."]}}